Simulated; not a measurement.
{"formula": "BaCuSF", "space_group": "P4/nmm", "property": "point defect", "of": {"defect": "interstitial F"}, "method": {"name": "r²SCAN supercell at one k-point, searched from several starting structures in PBEsol, relaxed in VASP, given its energies by single points in our DFT code, corrected for its size, and set against HSE06's band edges", "program": "VASP 6.6.1 for the supercells' structures, with our DFT code for their energies, our DFT code for the band edges and the permittivity, and pydefect 0.10.1 for the correction", "known_error": "This sort of defect wasn't checked systematically, but donors' levels deeper than 0.1 eV were 0.4 eV from measured ones on average, and anion vacancies' 0.6 eV; formation energies were 0.5 eV off for Schottky and Frenkel pairs, nearly all in halides, and a like calculation of neutral oxygen vacancies was 0.8 eV off. All those tests but the oxygen vacancies' had VASP's energies for the supercells, and not our DFT code's. The cells weren't relaxed again in our DFT code, which would usually change the energies only slightly."}, "notes": ["Charges from +1 to −1 were calculated, in a supercell of 64 atoms whose images lie 11.6 Å apart. There, at one mean-value k-point, away from Γ, VASP relaxed eight defect structures with PBEsol, and then, with r²SCAN, the best at each charge that the defect held. A relaxation stops, often at its first step in the second functional, once it is predicted to gain under 4 meV more in the first or 8 meV in the second, and that gain is counted. One that runs out of steps may have up to 50 meV left. The size correction (after Kumagai and Oba) uses a static permittivity of 12.2 to 14.0 by axis.", "Only its likeliest places were calculated, so a lower one may have been missed. Only the nearest neighbours are listed, so longer bonds may be left out. HSE06 often makes so wide a gap too narrow, by a few tenths of an eV or, in the widest, by over 2 eV, so levels may lie further from one edge or both than is given, and one just inside the true gap may be missed. The edges' error also passes into the formation energies of charged states, and of those with a shallow or localised carrier.", "The remaining notes are on the crystal's structure and ground state.", "r²SCAN puts Cu's and Ag's filled d levels too high, so such a compound's gap is typically 0.6 to 1.1 eV too narrow, and can close."], "caution": "Some of these results are doubtful; see the notes after them.", "values": {"host_band_gap_eV": 2.76, "stable_charges": [0, -1], "further_charges_may_be_stable": true, "transition_levels": [{"charges": "0/-1", "above_valence_band_eV": null, "below_conduction_band_eV": null}], "formation_energy_with_fermi_level_at_valence_band_top_eV": {"0": null, "-1": 2.09}, "formation_energy_with_fermi_level_in_mid_gap_eV": 0.7, "growth_for_these_energies": {"favours_the_defect": "most", "chemical_potentials_from_elements_at_0_K_eV": {"F": -4.09}, "in_equilibrium_with": ["solid BaF₂ from the Materials Project", "solid BaCu₃S₃ from Alexandria"]}, "opposite_growth": {"chemical_potentials_from_elements_at_0_K_eV": {"F": -4.27}, "in_equilibrium_with": ["elemental Cu", "solid BaS from the Materials Project"], "adds_to_formation_energy_eV": 0.18}}, "structure": {"origin_choice": 2, "cell": {"a": 4.092, "c": 9.071}, "sites": [["Ba", "2c", 0.25, 0.25, 0.3209], ["Cu", "2a", 0.75, 0.25, 0], ["S", "2c", 0.25, 0.25, 0.8568], ["F", "2b", 0.75, 0.25, 0.5]], "relaxed_in": "r²SCAN", "starting_structure": "a calculated one from the Materials Project"}, "ground_state": {"method": "r²SCAN", "program": "our DFT code", "energy_above_hull_meV_per_atom": 0, "magnetic_order": "none"}, "notes_on_the_results": {"notes": ["Aligned by the mean electrostatic potential, HSE06's valence-band top lies 0.70 eV below r²SCAN's, and its conduction-band bottom 0.18 eV above r²SCAN's, whose gap is 1.87 eV with the supercell's settings. Unless it is said below, a deep level stays put while those edges move, so its depth changes by that edge's shift.", "The formation energies and levels are from single points in our DFT code with r²SCAN, at the same k-point, on the structures that VASP relaxed: the perfect cell's and the defect's at a charge of −1. The elements' energies are our DFT code's too, as the chemical potentials are. The structures, the spins, the orbitals that decide which states count, the trapped hole's binding and the band masses are VASP's. So are r²SCAN's own gap and band edges above.", "The level (0/−1) isn't settled: at a charge of 0, the search for a trapped hole found only one that has at most a quarter of its orbital on any one atom, and whose depth this method can't give. Such a carrier can still be a small polaron that one atom shares with its neighbours. By r²SCAN or r²SCAN+rVV10, with the self-interaction taken out, most that we examined had over two thirds of their orbital on seven atoms. It isn't known whether the defect can turn positive.", "At a charge of −1, it has 4 F at 2.56 Å, 5 Ba at 2.77 Å and 1 S at 2.76 Å, and one S atom has moved 0.7 Å away from it.", "From its element at 0 K, whatever else that would form, it costs 4.09 eV less.", "These further numbers aren't settled. At a charge of 0 the search for a trapped hole found one that is bound by 0.47 eV, but only 20% of it lies on its leading atom. The distortion that traps the hole costs 0.36 eV, so that its light would peak at 1.93 eV.", "These numbers aren't settled, and are only for information. With the Fermi level at the valence-band top, the formation energy came out at 1.97 eV or less at a charge of 0. A bound isn't a run's energy, but that of the next charge with a weakly bound carrier added.", "F₂ is taken as no richer than at 1000 K and 1 bar, and all else is at 0 K. With the Fermi level less than 0.68 eV below the conduction-band bottom its energy is below zero, so it would form until it had pushed the Fermi level back."]}, "run_times": {"this_property": ["Our DFT code, r²SCAN single point, 3 runs: from 16 s (8 atoms, 64 k-points) to 32 s (65 atoms, 1 k-point, charged cell) on 4 vCPUs, summing to 75 s.", "Our DFT code, HSE06 single point (8 atoms, 64 k-points): 10 s on 16 vCPUs (AMD EPYC).", "Our DFT code, r²SCAN single point with band energies (8 atoms, 128 k-points, bands at 4 k-points): 4 s on 4 vCPUs (AMD EPYC 9R45).", "Our DFT code, r²SCAN DFPT Γ-point phonons, permittivity and Born charges with their ground state (8 atoms, 100 k-points, further k-points of its own for the field's response): 63 s on 4 vCPUs (Intel Xeon 6975P-C).", "pydefect, finite-size charge corrections, 14 runs: 2 to 4 s each on 4 vCPUs (AMD EPYC), summing to 34 s.", "Its runs, timed or not, include those on the perfect crystal, and any on an element, but not those behind its hull of competing phases."]}}